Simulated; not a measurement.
{"formula": "Pb2In(PO4)(P2O7)", "space_group": "P2_1/c", "property": "elastic stiffness", "method": {"name": "r²SCAN, from the stresses under strains of about 1% with the atoms relaxed, at 0 K", "program": "dft", "known_error": "In our tests of r²SCAN on semiconductors and insulators without moments, the bulk modulus was typically 6% from the measured one (167 crystals), and the shear modulus 4%, mostly too high (57)."}, "notes": ["The constants are the independent ones, in Voigt's notation, with x along a and y in the plane of a and b.", "The first three moduli are a polycrystal's, as Hill's means of Reuss's and Voigt's bounds, and they give the sound speeds and the Debye temperature. The hydrostatic bulk modulus is a single crystal's, in the limit of zero pressure. The minimum conductivity is Cahill's estimate of what vibrations alone would carry in the same solid fully disordered, at high temperature, and isn't the crystal's.", "An elastically stable crystal can still have unstable vibrations.", "The values leave out spin–orbit coupling.", "The remaining notes are on the crystal's structure and ground state.", "The gap in r²SCAN is typically 20 to 30% too narrow, by our tests.", "With spin–orbit coupling a gap in r²SCAN is usually too narrow, so it needn't be nearer the real one than the gap without."], "caution": "The crystal's structure or ground state is in some doubt; see the notes after the results.", "values": {"bulk_modulus_GPa": 58.1, "shear_modulus_GPa": 32.5, "young_modulus_GPa": 82.2, "poisson_ratio": 0.26, "elastically_stable": true, "elastic_constants_GPa": {"C11": 146, "C12": 38.2, "C13": 37.3, "C22": 77.8, "C23": 31.1, "C33": 117, "C44": 27.2, "C55": 31.1, "C66": 32.0, "C15": 4.9, "C25": 6.4, "C35": 15.1, "C46": 2.9}, "density_g_per_cm3": 5.71, "hydrostatic_bulk_modulus_GPa": 54.7, "bulk_modulus_bounds_GPa": [54.7, 61.6], "shear_modulus_bounds_GPa": [31.4, 33.7], "universal_anisotropy_index": 0.5, "bulk_over_shear_modulus": 1.79, "young_moduli_along_x_y_z_GPa": [123, 63.4, 95.9], "linear_compressibilities_along_x_y_z_per_TPa": [3.08, 9.49, 5.72], "longitudinal_sound_speed_km_per_s": 4.21, "transverse_sound_speed_km_per_s": 2.39, "mean_sound_speed_km_per_s": 2.65, "debye_temperature_K": 331, "minimum_lattice_thermal_conductivity_W_per_m_K": 0.88}, "structure": {"cell": {"a": 6.635, "b": 7.07, "c": 20.062, "beta": 99.7}, "sites": [["Pb", "4e", 0.1665, 0.0272, 0.268], ["Pb", "4e", 0.1719, 0.1226, 0.5755], ["In", "4e", 0.4479, 0.6299, 0.6213], ["P", "4e", 0.0675, 0.1399, 0.9096], ["P", "4e", 0.3154, 0.6957, 0.4543], ["P", "4e", 0.3191, 0.5317, 0.2262], ["O", "4e", 0.0196, 0.1897, 0.4494], ["O", "4e", 0.1282, 0.5411, 0.6261], ["O", "4e", 0.1742, 0.6689, 0.9114], ["O", "4e", 0.1827, 0.6801, 0.251], ["O", "4e", 0.1846, 0.5063, 0.4649], ["O", "4e", 0.1883, 0.1439, 0.7028], ["O", "4e", 0.2166, 0.1792, 0.8608], ["O", "4e", 0.3934, 0.7337, 0.0257], ["O", "4e", 0.4093, 0.5993, 0.163], ["O", "4e", 0.4931, 0.5164, 0.7203], ["O", "4e", 0.4942, 0.6354, 0.42]], "relaxed_in": "r²SCAN", "starting_structure": "a calculated one from the Materials Project"}, "ground_state": {"method": "r²SCAN", "program": "dft", "energy_above_hull_meV_per_atom": 0, "magnetic_order": "none"}, "notes_on_the_results": {"notes": ["The remaining notes are on the crystal's structure and ground state.", "The ground state's band edges weren't searched for again with spin–orbit coupling, so its gap with that may be too wide."]}, "run_times": {"this_property": ["r²SCAN relaxation in a fixed cell for the elastic constants, 9 runs (68 atoms, 24 k-points): from 36 s (4 steps) to 4.8 min (10 steps) on 16 vCPUs (Intel Xeon), summing to 20 min."]}}